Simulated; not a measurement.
{"property": "how strain changes a hop's barrier", "host": "zircon-type HfSiO4", "formula": "HfSiO4", "defect": "F on a site of O paired with a vacancy of O", "symbol": "F_O–v_O", "method": "Plane-wave PAW DFT, in a supercell of 180 sites with one k-point away from Γ, Gaussian smearing of 0.01 eV and no symmetry, at 0 K and without vibrations, dispersion or spin–orbit coupling. The starts are the lowest form and the highest saddle of the lowest path for long-range travel that a search with elastic bands had found in r²SCAN, without strain and with an older build. That path keeps the vacancy within 4.2 Å of the guest. r²SCAN relaxed the atoms to 0.005 eV/Å without strain, and to 0.01 at each strain of the series. The saddle, to twice those forces, came from a minimum-mode search that tested its curvature and order once but not its ends, and was mostly followed by relaxations across that mode and our own Newton steps along it. HSE06, PBEsol and DD-r²SCAN each moved the atoms again, without strain. Each method has its own lattice and elastic constants, and its cutoff's middle is 570 eV in r²SCAN, 510 eV in HSE06, 510 eV in PBEsol and 570 eV in DD-r²SCAN. DD-r²SCAN is a dielectric-dependent global hybrid on r²SCAN, whose 26.9% of exact exchange is the inverse of r²SCAN's optical permittivity. Each relaxed cell was searched for lower electronic states. A strained one starts from the unstrained structure and magnetic order, so another form may come lower under strain. Dipoles come from the stress less the perfect supercell's, averaged over the defect's own symmetry. Charged formation energies have Kumagai and Oba's correction, with r²SCAN's static permittivity and its slope in the strain. Their dipoles take the band edge's own slope, in place of the program's estimated offset. A barrier is a plain difference of energies.", "known_error": "This kind missed its check against measurements. The main methods missed five measured migration volumes, all small, by 93% of their mean size on average. Only one was in a host with a gap, germanium, where r²SCAN has the right sign but over twice the size. No saddle's anisotropy was checked. A migration volume can depend on the supercell's size, mostly in oxides and Ge. In r²SCAN a larger supercell changed 13 of 77 migration volumes by over 10% and 0.5 Å³, with a median of 19% among those. Ten of them were among the 32 in oxides, and two among the five in Ge.", "definitions": "Strain and stress are positive in tension. The conventional cell's a lies along x and its b in the plane of x and y, and tensors are listed as xx, yy, zz, yz, xz and xy. The elastic dipole is minus the formation energy's slope in the strain, with the atoms' chemical potentials fixed. The relaxation volume is that energy's slope in the pressure, where 1 Å³ is 6.24 meV/GPa. It's the crystal's change of volume at a fixed number of sites. An atom's listed neighbours are only its nearest, and may leave out bonds that are over about a tenth longer. So these volumes and the series leave out the new site that a vacancy's atom may take elsewhere, which its formation volume and enthalpy would include. A charged defect's values depend on where its electrons go, and have the Fermi level tied to the valence band's top unless they name the conduction band. Where a strain splits either edge, dipoles and slopes take its mean. The barrier is the saddle's energy over the lowest form's, which needn't lie beside it, and leaves out the defect's formation. The migration dipole is the saddle's less the mean over the lowest form's orientations, and a positive migration volume means that pressure raises the barrier. Under biaxial strain the crystal is a film on the named plane with a free face, and under uniaxial stress a bar along the named direction with free sides, both by linear elasticity. Slopes are for the printed orientation under each equivalent plane or direction. The series takes at each sign the one that lowers the energy most, as if the defect could turn, and does so for the form and the saddle separately, so it gives the easiest copy of this hop, which needn't be enough for long-range travel. The barrier's slopes hold only while a strain splits the lowest form's orientations by less than kT.", "notes": ["Another saddle on the path lay within 0.15 eV of this one, and could become the highest under strain.", "Another form lay within 0.15 eV of the lowest, and could fall below it under strain.", "This charge needn't be the stable one at a given Fermi level.", "PBEsol has no value for the saddle, since its spin was shared out differently.", "In r²SCAN the search for lower electronic states lowered the saddle by 0.07 eV, and the values are for that lower state."], "host_crystal": {"space_group": "I4_1/amd", "a_b_c_Å": {"r²SCAN": [6.581, 6.581, 5.971], "HSE06": [6.591, 6.591, 5.958], "PBEsol": [6.582, 6.582, 5.965], "DD-r²SCAN": [6.552, 6.552, 5.937]}, "volume_per_atom_Å3": {"r²SCAN": 10.78, "HSE06": 10.78, "PBEsol": 10.77, "DD-r²SCAN": 10.62}, "bulk_modulus_GPa": {"r²SCAN": 235, "HSE06": 231, "PBEsol": 226, "DD-r²SCAN": 248}, "elastic_constants_in_r²SCAN_GPa": {"C11": 448, "C12": 69, "C13": 156, "C33": 501, "C44": 117, "C66": 53}, "band_gap_eV": {"r²SCAN": 5.99, "HSE06": 7.24, "PBEsol": 5.37, "DD-r²SCAN": 8.67}, "gap_under_pressure_meV_per_GPa": {"r²SCAN": 24.8, "HSE06": 24.6, "PBEsol": 22.8, "DD-r²SCAN": 24.3}}, "lowest_form": {"charge": 1, "net_spin_μB": 0, "structure_in_r²SCAN": {"point_group_within_0.1_Å": "1", "in_words": "One F has 1 Si at 1.79 Å, 1 Hf at 2.25 Å and 1 Hf at 2.46 Å, and lies 0.15 Å from a site of O, which in the perfect crystal has 3 neighbours at a mean 2.00 Å. A site of O, which in the perfect crystal has 3 neighbours at a mean 2.00 Å, is empty, with 1 Si at 1.31 Å, 1 Hf at 2.13 Å and 1 Hf at 2.34 Å from its middle. The host's other largest moves are Si by 0.36 Å.", "nearest_atoms_Å": ["F 0.58 -0.61 -1.00", "Si 0.38 0.76 0.13", "Hf -2.68 0.61 1.40", "Hf 0.63 -2.79 -1.55", "Hf 0.68 0.61 2.98", "Hf 0.63 0.67 -3.11"]}, "Bader_charges_and_volumes_in_r²SCAN": "F -0.88 e and 11.7 Å³; the perfect host's Hf +2.81 e and 9.4 Å³; the perfect host's O -1.53 e and 13.1 Å³; the perfect host's Si +3.32 e and 2.8 Å³", "elastic_dipole_eV": {"r²SCAN": [-7.1, -0.5, -5.2, -0.8, 2.5, 0.0], "HSE06": [-7.0, -0.4, -4.9, -0.9, 2.3, 0.0], "PBEsol": [-7.1, -1.0, -5.0, -0.8, 2.2, 0.0], "DD-r²SCAN": [-7.5, -0.6, -5.3, -0.9, 2.6, 0.0]}, "relaxation_volume_Å3": {"r²SCAN": -2.8, "HSE06": -2.7, "PBEsol": -3.0, "DD-r²SCAN": -2.8}, "relaxation_volume_with_the_Fermi_level_at_the_conduction_band_Å3": {"r²SCAN": 1.1, "HSE06": 1.2, "PBEsol": 0.6, "DD-r²SCAN": 1.1}}, "saddle": {"charge": 1, "net_spin_μB": 0, "structure_in_r²SCAN": {"point_group_within_0.1_Å": "1", "in_words": "One F has 1 Si at 1.67 Å and 1 Hf at 2.28 Å, and lies 0.17 Å from a site of O, which in the perfect crystal has 3 neighbours at a mean 2.00 Å. One O lies between the sites, with 2 Si at 1.85 to 1.94 Å and 1 Hf at 2.13 Å. A site of O, which in the perfect crystal has 3 neighbours at a mean 2.00 Å, is empty, with 1 Si at 1.49 Å, 1 Hf at 2.14 Å and 1 Hf at 2.33 Å from its middle. A site of O, which in the perfect crystal has 3 neighbours at a mean 2.00 Å, is empty, with 1 Si at 1.43 Å and 2 Hf at 2.18 to 2.30 Å from its middle. The largest moments, in μB, are -0.24 on Si, 0.18 on Si, 0.16 on Hf and -0.12 on Hf.", "nearest_atoms_Å": ["O 0.62 -0.14 -0.33", "F -2.03 0.75 0.27", "Si 1.22 1.71 -0.27", "Si 1.22 -1.24 -1.69", "Si -1.98 2.09 1.27", "Hf 1.40 -1.40 1.21", "Hf -2.00 -1.46 -0.31", "Hf 1.34 2.00 2.70"]}, "Bader_charges_and_volumes_in_r²SCAN": "F -0.88 e and 11.4 Å³; O -1.57 e and 13.1 Å³", "elastic_dipole_eV": {"r²SCAN": [-4.6, -1.9, -6.1, -3.2, 1.6, -1.8], "HSE06": [-3.9, -1.4, -5.7, -3.4, 1.5, -1.7], "DD-r²SCAN": [-5.3, -3.1, -6.4, -3.3, 1.9, -1.9]}, "relaxation_volume_Å3": {"r²SCAN": -2.7, "HSE06": -2.3, "DD-r²SCAN": -3.0}, "relaxation_volume_with_the_Fermi_level_at_the_conduction_band_Å3": {"r²SCAN": 1.3, "HSE06": 1.6, "DD-r²SCAN": 0.9}}, "hop": {"largest_moves_between_its_ends": "O by (-1.2, -2.1, -1.5) Å", "barrier_eV": {"r²SCAN": 4.15, "HSE06": 4.31, "DD-r²SCAN": 4.48}, "migration_dipole_eV": {"r²SCAN": [-0.8, 1.9, -0.9, -3.2, 1.6, -1.8], "HSE06": [-0.3, 2.3, -0.8, -3.4, 1.5, -1.7], "DD-r²SCAN": [-1.3, 0.9, -1.0, -3.3, 1.9, -1.9]}, "migration_volume_Å3": {"r²SCAN": 0.1, "HSE06": 0.4, "DD-r²SCAN": -0.2}, "slopes_of_the_barrier": {"meV_per_%_of_biaxial_strain": {"(0 0 1)": {"r²SCAN": -17, "HSE06": -25, "DD-r²SCAN": -3}}, "meV_per_%_of_strain_under_uniaxial_stress": {"[1 0 0]": {"r²SCAN": 6, "HSE06": 2, "DD-r²SCAN": 10}, "[0 1 0]": {"r²SCAN": -22, "HSE06": -25, "DD-r²SCAN": -13}}}, "classical_rates_with_an_assumed_prefactor_of_1e13_per_s": {"at_400_°C": {"log10_of_hops_per_s": {"r²SCAN": -18.1, "HSE06": -19.3, "DD-r²SCAN": -20.5}, "factor_at_1_GPa_of_pressure": {"r²SCAN": 0.98, "HSE06": 0.96, "DD-r²SCAN": 1.0}, "range_of_the_methods_in_decades": 2.4}}}, "agreement_of_the_methods": "Each of the defect's volumes and slopes has 3 to 4 methods. Of the 7 that aren't close to zero, they agree on every sign, and their range is a median 49% of the largest size.", "series_in_r²SCAN": {"hydrostatic_pressure": {"volume_change_%": [-1.5, 0.0, 1.5], "pressure_GPa": [3.67, 0.0, -3.39], "lowest_form": {"mean_distance_from_F_to_its_1_nearest_Si_Å": [1.779, 1.787, 1.794], "mean_distance_from_an_empty_site_of_O_to_its_neighbours_Å": [1.909, 1.929, 1.95]}, "saddle": {"mean_distance_from_F_to_its_1_nearest_Si_Å": [1.669, 1.673, 1.677], "mean_distance_from_an_empty_site_of_O_to_its_neighbours_less_any_that_has_left_its_site_Å": [1.957, 1.977, 1.997]}, "barrier_eV": [4.148, 4.151, 4.141]}, "biaxial_strain_on_(0 0 1)": {"strain_%": [-2.0, -1.0, 0.0, 1.0, 2.0], "stress_GPa": [-9.27, -4.41, 0.0, 3.98, 7.53], "volume_change_per_unit_strain": 1.38, "lowest_form": {"mean_distance_from_F_to_its_1_nearest_Si_Å": [1.78, 1.784, 1.787, 1.787, 1.785], "mean_distance_from_an_empty_site_of_O_to_its_neighbours_Å": [1.895, 1.912, 1.929, 1.948, 1.966]}, "saddle": {"mean_distance_from_F_to_its_1_nearest_Si_Å": [1.667, 1.671, 1.673, 1.674, 1.673], "mean_distance_from_an_empty_site_of_O_to_its_neighbours_less_any_that_has_left_its_site_Å": [1.938, 1.956, 1.977, 1.999, 2.022]}, "barrier_eV": [4.101, 4.147, 4.151, 4.114, 4.04]}, "uniaxial_stress_along_[1 0 0]_unless_another_is_named": {"strain_%": [-1.0, 0.0, 1.0], "stress_GPa": [-4.13, 0.0, 3.83], "volume_change_per_unit_strain": 0.65, "lowest_form": {"direction": ["[1 0 0]", null, "[0 1 0]"], "mean_distance_from_F_to_its_1_nearest_Si_Å": [1.782, 1.787, 1.782], "mean_distance_from_an_empty_site_of_O_to_its_neighbours_Å": [1.91, 1.929, 1.926]}, "saddle": {"direction": ["[1 0 0]", null, "[0 1 0]"], "mean_distance_from_F_to_its_1_nearest_Si_Å": [1.67, 1.673, 1.671], "mean_distance_from_an_empty_site_of_O_to_its_neighbours_less_any_that_has_left_its_site_Å": [1.966, 1.977, 1.986]}, "barrier_eV": [4.175, 4.151, 4.151]}}, "run_times": ["r²SCAN relaxation and search for lower states of the perfect supercell, in the DFT code (180 atoms): 201 s on 16 vCPUs (AMD EPYC).", "r²SCAN relaxation and search for lower states, in the DFT code (179 atoms): 251 s on 16 vCPUs (Intel Xeon).", "r²SCAN relaxations and searches for lower states under strain of the perfect supercell, in the DFT code, 4 runs (180 atoms): 239 to 641 s each on 16 vCPUs (AMD EPYC).", "r²SCAN relaxations and searches for lower states under strain, in the DFT code (179 atoms): 1,450 s on 16 vCPUs (AMD EPYC).", "r²SCAN saddle search and search for lower states, in the DFT code (179 atoms): 3,838 s on 16 vCPUs (Intel Xeon 6975P-C).", "r²SCAN saddle searches and searches for lower states under strain, in the DFT code (179 atoms): 4,648 s on 16 vCPUs (Intel Xeon).", "HSE06 relaxation and search for lower states of the perfect supercell, in the DFT code (180 atoms): 38 s on one H200.", "HSE06 relaxation and search for lower states, in the DFT code (179 atoms): 3,103 s on 16 vCPUs (Intel Xeon).", "HSE06 saddle search and search for lower states, in the DFT code (179 atoms): 7,945 s on 16 vCPUs (Intel Xeon).", "PBEsol relaxation and search for lower states of the perfect supercell, in the DFT code (180 atoms): 111 s on 8 vCPUs (AMD EPYC).", "PBEsol relaxation and search for lower states, in the DFT code (179 atoms): 320 s on 8 vCPUs (Intel Xeon).", "PBEsol saddle search and search for lower states, in the DFT code (179 atoms): 4,608 s on 8 vCPUs (Intel Xeon).", "DD-r²SCAN relaxation and search for lower states of the perfect supercell, in the DFT code (180 atoms): 55 s on one H200.", "DD-r²SCAN relaxation and search for lower states, in the DFT code (179 atoms): 4,590 s on 16 vCPUs (Intel Xeon).", "DD-r²SCAN saddle search and search for lower states, in the DFT code (179 atoms): 10,949 s on 16 vCPUs (Intel Xeon 6975P-C)."]}